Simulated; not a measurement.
{"material": "amorphous Lu₂Zr₂O₇ on GaN", "family": "amorphous insulators on GaN and silicon carbide", "design": {"channel": "GaN", "host": "Lu", "guest": "Zr", "share": 0.5, "nitrogen": 0}, "what": "one periodic stack of amorphous Lu₂Zr₂O₇ and GaN(0001), with two interfaces", "formula": "Ga120Lu20Zr20H18N120O79", "method": "Quenched from the melt with the learned potential PET-MAD, and partly relaxed in r²SCAN with the channel's inner planes held. The barriers use this stack's line-up, HSE06 edges for the channel, and dielectric-dependent PBE0 edges for the vibrating glass. The channel is two mirrored halves, whose backs are capped with hydrogen and face each other across a gap.", "check_against_measurements": {"summary": "Barriers for holes were compared with 18 photoemission values from three groups, mostly of simple oxides on GaN. A change of insulator within one group's values was 0.63 eV off, against 1.03 eV for predicting no change, but among the metal oxides alone it was hardly better than predicting no change. Barriers for electrons failed the same check (1.6 eV off, no better than no change), and oxynitrides, the interface's own dipole and the other properties are unchecked.", "properties": {"barrier for holes": {"bar": "missed, with an error in a change of 0.63 eV, where 0.5 was allowed and predicting no change gives 1.03", "least_change_taken_as_resolved": "0.65 eV"}}, "failed": {"barrier for electrons": "an error in a change of 1.63 eV, against a bar of 0.50 and 1.60 for predicting no change"}}, "known_limit": "Against 12 measured cases on GaN and SiC, ten of this method's conduction edges were within about 0.8 eV, as often high as low. MgO's was about 3 eV too low, and that of an oxide of Al and Ti 1.5 eV too high. So a change in the barrier for electrons between insulators was no better than predicting none.", "caveats": ["By our own rule, a cell is partly crystallised if its cations' strongest Bragg peak is over half a perfect crystal's. Glassy ones have 0.15 to 0.4 of it, and some lie between.", "The hybrid's gaps of these glasses can miss those of real films by about 2 eV either way. Silica's is 9.9 eV against a measured 8.9 (Afanas'ev and Stesmans, 2000), and MgO's barriers on GaN are 2.3 eV for holes and 0.1 for electrons, against a measured 1.2 and 2.8 (Supardan and colleagues, 2019)."], "against_photoemission": "This very pair wasn't compared. In the check's ZrO₂ on GaN, the insulator's conduction edge over the channel's valence edge is 0.32 eV below one group's measured value, and the barrier for holes is 0.75 eV above one group's measured value. This design may miss by another amount.", "quench_ps": 13.8, "partly_crystallised": false, "strongest_bragg_peak_of_the_cations": 0.28, "barriers_ev": {"electrons": 2.083, "holes": 0.61}, "r2scan_gap_at_one_k_point_ev": 2.283, "largest_force_left_ev_angstrom": 0.058, "structure_from_learned_potential": {"lattice_angstrom": [[9.567, 5.524, 0.0], [-9.567, 5.524, 0.0], [0.0, 0.0, 47.216]], "sites_fractional": [["Ga", 0.999, 0.503, 0.5928], ["Ga", 0.1722, 0.8407, 0.5969], ["Ga", 0.0054, 0.0056, 0.5952], ["Ga", 0.1657, 0.3358, 0.5939], ["Ga", 0.3337, 0.669, 0.586], ["Ga", 0.3344, 0.1696, 0.5934], ["Ga", 0.5034, 0.509, 0.5958], ["Ga", 0.6733, 0.8403, 0.5958], ["Ga", 0.5047, 0.0044, 0.5945], ["Ga", 0.6684, 0.3376, 0.5865], ["Ga", 0.8388, 0.6752, 0.5956], ["Ga", 0.8368, 0.1717, 0.5945], ["N", 0.1676, 0.672, 0.5805], ["N", 0.3378, 0.0031, 0.5809], ["N", 0.1692, 0.1716, 0.5802], ["N", 0.3343, 0.5018, 0.5798], ["N", 0.5042, 0.8364, 0.5809], ["N", 0.5019, 0.3409, 0.5807], ["N", 0.6702, 0.6725, 0.5816], ["N", 0.8362, 0.0051, 0.581], ["N", 0.6695, 0.1705, 0.5799], ["N", 0.8336, 0.5068, 0.5798], ["N", 0.0069, 0.8384, 0.581], ["N", 0.0008, 0.3372, 0.58], ["Ga", 0.1651, 0.6681, 0.5384], ["Ga", 0.3331, 0.9996, 0.5396], ["Ga", 0.166, 0.1664, 0.5392], ["Ga", 0.3332, 0.498, 0.5383], ["Ga", 0.503, 0.8356, 0.5385], ["Ga", 0.4983, 0.3342, 0.5386], ["Ga", 0.6675, 0.6676, 0.54], ["Ga", 0.8343, 0.0005, 0.5397], ["Ga", 0.6674, 0.1656, 0.5383], ["Ga", 0.8347, 0.5029, 0.5382], ["Ga", 0.0013, 0.8344, 0.5399], ["Ga", 0.0, 0.3332, 0.539], ["N", 0.0, 0.5, 0.5257], ["N", 0.1667, 0.8333, 0.5257], ["N", 0.0, 0.0, 0.5257], ["N", 0.1667, 0.3333, 0.5257], ["N", 0.3333, 0.6667, 0.5257], ["N", 0.3333, 0.1667, 0.5257], ["N", 0.5, 0.5, 0.5257], ["N", 0.6667, 0.8333, 0.5257], ["N", 0.5, 0.0, 0.5257], ["N", 0.6667, 0.3333, 0.5257], ["N", 0.8333, 0.6667, 0.5257], ["N", 0.8333, 0.1667, 0.5257], ["Ga", 0.0, 0.5, 0.4842], ["Ga", 0.1667, 0.8333, 0.4842], ["Ga", 0.0, 0.0, 0.4842], ["Ga", 0.1667, 0.3333, 0.4842], ["Ga", 0.3333, 0.6667, 0.4842], ["Ga", 0.3333, 0.1667, 0.4842], ["Ga", 0.5, 0.5, 0.4842], ["Ga", 0.6667, 0.8333, 0.4842], ["Ga", 0.5, 0.0, 0.4842], ["Ga", 0.6667, 0.3333, 0.4842], ["Ga", 0.8333, 0.6667, 0.4842], ["Ga", 0.8333, 0.1667, 0.4842], ["N", 0.1667, 0.6667, 0.4707], ["N", 0.3333, 1.0, 0.4707], ["N", 0.1667, 0.1667, 0.4707], ["N", 0.3333, 0.5, 0.4707], ["N", 0.5, 0.8333, 0.4707], ["N", 0.5, 0.3333, 0.4707], ["N", 0.6667, 0.6667, 0.4707], ["N", 0.8333, 1.0, 0.4707], ["N", 0.6667, 0.1667, 0.4707], ["N", 0.8333, 0.5, 0.4707], ["N", 0.0, 0.8333, 0.4707], ["N", 1.0, 0.3333, 0.4707], ["Ga", 0.1667, 0.6667, 0.4292], ["Ga", 0.3333, 1.0, 0.4292], ["Ga", 0.1667, 0.1667, 0.4292], ["Ga", 0.3333, 0.5, 0.4292], ["Ga", 0.5, 0.8333, 0.4292], ["Ga", 0.5, 0.3333, 0.4292], ["Ga", 0.6667, 0.6667, 0.4292], ["Ga", 0.8333, 1.0, 0.4292], ["Ga", 0.6667, 0.1667, 0.4292], ["Ga", 0.8333, 0.5, 0.4292], ["Ga", 0.0, 0.8333, 0.4292], ["Ga", 1.0, 0.3333, 0.4292], ["N", 0.0, 0.5, 0.4157], ["N", 0.1667, 0.8333, 0.4157], ["N", 0.0, 0.0, 0.4157], ["N", 0.1667, 0.3333, 0.4157], ["N", 0.3333, 0.6667, 0.4157], ["N", 0.3333, 0.1667, 0.4157], ["N", 0.5, 0.5, 0.4157], ["N", 0.6667, 0.8333, 0.4157], ["N", 0.5, 0.0, 0.4157], ["N", 0.6667, 0.3333, 0.4157], ["N", 0.8333, 0.6667, 0.4157], ["N", 0.8333, 0.1667, 0.4157], ["Ga", 0.0, 0.5, 0.3742], ["Ga", 0.1667, 0.8333, 0.3742], ["Ga", 0.0, 0.0, 0.3742], ["Ga", 0.1667, 0.3333, 0.3742], ["Ga", 0.3333, 0.6667, 0.3742], ["Ga", 0.3333, 0.1667, 0.3742], ["Ga", 0.5, 0.5, 0.3742], ["Ga", 0.6667, 0.8333, 0.3742], ["Ga", 0.5, 0.0, 0.3742], ["Ga", 0.6667, 0.3333, 0.3742], ["Ga", 0.8333, 0.6667, 0.3742], ["Ga", 0.8333, 0.1667, 0.3742], ["N", 0.1667, 0.6667, 0.3607], ["N", 0.3333, 1.0, 0.3607], ["N", 0.1667, 0.1667, 0.3607], ["N", 0.3333, 0.5, 0.3607], ["N", 0.5, 0.8333, 0.3607], ["N", 0.5, 0.3333, 0.3607], ["N", 0.6667, 0.6667, 0.3607], ["N", 0.8333, 1.0, 0.3607], ["N", 0.6667, 0.1667, 0.3607], ["N", 0.8333, 0.5, 0.3607], ["N", 0.0, 0.8333, 0.3607], ["N", 1.0, 0.3333, 0.3607], ["H", 0.3333, 1.0, 0.3391], ["H", 0.1667, 0.1667, 0.3391], ["H", 0.3333, 0.5, 0.3391], ["H", 0.5, 0.8333, 0.3391], ["H", 0.6667, 0.6667, 0.3391], ["H", 0.6667, 0.1667, 0.3391], ["H", 0.8333, 0.5, 0.3391], ["H", 0.0, 0.8333, 0.3391], ["H", 1.0, 0.3333, 0.3391], ["Ga", 0.006, 0.5003, 0.0004], ["Ga", 0.1705, 0.8348, 0.0025], ["Ga", 0.0091, 0.007, 1.0], ["Ga", 0.1687, 0.3331, 0.0028], ["Ga", 0.3413, 0.6712, 0.0008], ["Ga", 0.3365, 0.1711, 0.0012], ["Ga", 0.5033, 0.5028, 0.9995], ["Ga", 0.6723, 0.8382, 0.998], ["Ga", 0.5025, 0.0041, 0.0013], ["Ga", 0.6716, 0.337, 0.999], ["Ga", 0.8398, 0.6734, 0.9995], ["Ga", 0.8336, 0.1656, 0.999], ["N", 0.1711, 0.6663, 0.0141], ["N", 0.336, 0.0038, 0.0146], ["N", 0.1715, 0.1697, 0.0152], ["N", 0.3376, 0.5018, 0.014], ["N", 0.5068, 0.8379, 0.0134], ["N", 0.5056, 0.3367, 0.0133], ["N", 0.6714, 0.6713, 0.0126], ["N", 0.8385, 0.0031, 0.0129], ["N", 0.6706, 0.1714, 0.0135], ["N", 0.84, 0.5053, 0.0126], ["N", 0.0032, 0.8371, 0.0139], ["N", 0.9992, 0.3319, 0.0137], ["Ga", 0.1672, 0.6661, 0.0553], ["Ga", 0.334, 0.0008, 0.0555], ["Ga", 0.167, 0.1664, 0.0558], ["Ga", 0.3345, 0.5004, 0.0552], ["Ga", 0.5015, 0.834, 0.0548], ["Ga", 0.5011, 0.334, 0.0547], ["Ga", 0.6674, 0.6678, 0.0543], ["Ga", 0.8338, 0.0004, 0.0544], ["Ga", 0.6677, 0.1678, 0.0548], ["Ga", 0.8341, 0.5009, 0.0545], ["Ga", 0.9998, 0.8338, 0.0551], ["Ga", 0.9991, 0.3326, 0.0551], ["N", 0.0, 0.5, 0.0686], ["N", 0.1667, 0.8333, 0.0686], ["N", 0.0, 0.0, 0.0686], ["N", 0.1667, 0.3333, 0.0686], ["N", 0.3333, 0.6667, 0.0686], ["N", 0.3333, 0.1667, 0.0686], ["N", 0.5, 0.5, 0.0686], ["N", 0.6667, 0.8333, 0.0686], ["N", 0.5, 0.0, 0.0686], ["N", 0.6667, 0.3333, 0.0686], ["N", 0.8333, 0.6667, 0.0686], ["N", 0.8333, 0.1667, 0.0686], ["Ga", 0.0, 0.5, 0.11], ["Ga", 0.1667, 0.8333, 0.11], ["Ga", 0.0, 0.0, 0.11], ["Ga", 0.1667, 0.3333, 0.11], ["Ga", 0.3333, 0.6667, 0.11], ["Ga", 0.3333, 0.1667, 0.11], ["Ga", 0.5, 0.5, 0.11], ["Ga", 0.6667, 0.8333, 0.11], ["Ga", 0.5, 0.0, 0.11], ["Ga", 0.6667, 0.3333, 0.11], ["Ga", 0.8333, 0.6667, 0.11], ["Ga", 0.8333, 0.1667, 0.11], ["N", 0.1667, 0.6667, 0.1236], ["N", 0.3333, 1.0, 0.1236], ["N", 0.1667, 0.1667, 0.1236], ["N", 0.3333, 0.5, 0.1236], ["N", 0.5, 0.8333, 0.1236], ["N", 0.5, 0.3333, 0.1236], ["N", 0.6667, 0.6667, 0.1236], ["N", 0.8333, 1.0, 0.1236], ["N", 0.6667, 0.1667, 0.1236], ["N", 0.8333, 0.5, 0.1236], ["N", 0.0, 0.8333, 0.1236], ["N", 1.0, 0.3333, 0.1236], ["Ga", 0.1667, 0.6667, 0.165], ["Ga", 0.3333, 1.0, 0.165], ["Ga", 0.1667, 0.1667, 0.165], ["Ga", 0.3333, 0.5, 0.165], ["Ga", 0.5, 0.8333, 0.165], ["Ga", 0.5, 0.3333, 0.165], ["Ga", 0.6667, 0.6667, 0.165], ["Ga", 0.8333, 1.0, 0.165], ["Ga", 0.6667, 0.1667, 0.165], ["Ga", 0.8333, 0.5, 0.165], ["Ga", 0.0, 0.8333, 0.165], ["Ga", 1.0, 0.3333, 0.165], ["N", 0.0, 0.5, 0.1786], ["N", 0.1667, 0.8333, 0.1786], ["N", 0.0, 0.0, 0.1786], ["N", 0.1667, 0.3333, 0.1786], ["N", 0.3333, 0.6667, 0.1786], ["N", 0.3333, 0.1667, 0.1786], ["N", 0.5, 0.5, 0.1786], ["N", 0.6667, 0.8333, 0.1786], ["N", 0.5, 0.0, 0.1786], ["N", 0.6667, 0.3333, 0.1786], ["N", 0.8333, 0.6667, 0.1786], ["N", 0.8333, 0.1667, 0.1786], ["Ga", 0.0, 0.5, 0.22], ["Ga", 0.1667, 0.8333, 0.22], ["Ga", 0.0, 0.0, 0.22], ["Ga", 0.1667, 0.3333, 0.22], ["Ga", 0.3333, 0.6667, 0.22], ["Ga", 0.3333, 0.1667, 0.22], ["Ga", 0.5, 0.5, 0.22], ["Ga", 0.6667, 0.8333, 0.22], ["Ga", 0.5, 0.0, 0.22], ["Ga", 0.6667, 0.3333, 0.22], ["Ga", 0.8333, 0.6667, 0.22], ["Ga", 0.8333, 0.1667, 0.22], ["N", 0.1667, 0.6667, 0.2336], ["N", 0.3333, 1.0, 0.2336], ["N", 0.1667, 0.1667, 0.2336], ["N", 0.3333, 0.5, 0.2336], ["N", 0.5, 0.8333, 0.2336], ["N", 0.5, 0.3333, 0.2336], ["N", 0.6667, 0.6667, 0.2336], ["N", 0.8333, 1.0, 0.2336], ["N", 0.6667, 0.1667, 0.2336], ["N", 0.8333, 0.5, 0.2336], ["N", 0.0, 0.8333, 0.2336], ["N", 1.0, 0.3333, 0.2336], ["H", 0.3333, 1.0, 0.2552], ["H", 0.1667, 0.1667, 0.2552], ["H", 0.3333, 0.5, 0.2552], ["H", 0.5, 0.8333, 0.2552], ["H", 0.6667, 0.6667, 0.2552], ["H", 0.6667, 0.1667, 0.2552], ["H", 0.8333, 0.5, 0.2552], ["H", 0.0, 0.8333, 0.2552], ["H", 1.0, 0.3333, 0.2552], ["O", 0.0231, 0.4909, 0.9597], ["Lu", 0.3217, 0.996, 0.9402], ["O", 0.1949, 0.8418, 0.6358], ["O", 0.3785, 0.2831, 0.8019], ["O", 0.5489, 0.1708, 0.793], ["O", 0.0263, 0.572, 0.759], ["O", 0.3187, 0.2706, 0.7453], ["O", 0.6821, 0.1823, 0.9105], ["O", 0.9831, 0.3082, 0.9044], ["O", 0.1627, 0.3264, 0.9635], ["O", 0.0081, 0.7558, 0.7952], ["O", 0.3498, 0.6595, 0.962], ["Zr", 0.795, 0.5383, 0.877], ["Lu", 0.6221, 0.9852, 0.9335], ["Zr", 0.3563, 0.058, 0.8145], ["O", 0.9144, 0.9418, 0.8592], ["O", 0.1216, 0.8406, 0.9047], ["O", 0.7005, 0.3664, 0.9597], ["Lu", 0.5085, 0.6887, 0.6638], ["Lu", 0.5107, 0.3273, 0.7661], ["O", 0.2632, 0.5997, 0.7921], ["Lu", 0.3731, 0.0339, 0.6571], ["O", 0.7408, 0.3801, 0.7453], ["Zr", 0.5973, 0.3081, 0.7039], ["O", 0.4928, 0.01, 0.9627], ["O", 0.0767, 0.3861, 0.8313], ["Lu", 0.201, 0.447, 0.872], ["Zr", 0.2922, 0.4016, 0.7205], ["Lu", 0.9197, 0.1174, 0.7207], ["O", 0.8249, 0.9958, 0.6829], ["Zr", 0.8603, 0.5788, 0.7788], ["O", 0.0814, 0.2116, 0.789], ["Lu", 0.1507, 0.0274, 0.8716], ["O", 0.1544, 0.4366, 0.7371], ["O", 0.7097, 0.6184, 0.8505], ["O", 0.3541, 0.806, 0.7424], ["O", 0.4253, 0.9381, 0.9057], ["O", 0.2681, 0.3992, 0.9128], ["O", 0.3746, 0.8702, 0.8097], ["Zr", 0.4683, 0.9531, 0.7177], ["O", 0.5667, 0.465, 0.7236], ["O", 0.0347, 0.0625, 0.9094], ["O", 0.1731, 0.8278, 0.9639], ["O", 0.5172, 0.8727, 0.6828], ["Lu", 0.9594, 0.4417, 0.7201], ["O", 0.5271, 0.0107, 0.6326], ["O", 0.2475, 0.9881, 0.7751], ["O", 0.8787, 0.2533, 0.6917], ["O", 0.831, 0.6936, 0.75], ["O", 0.16, 0.342, 0.6326], ["Lu", 0.2154, 0.7625, 0.7751], ["Lu", 0.5375, 0.4174, 0.8327], ["O", 0.8084, 0.1625, 0.9596], ["Lu", 0.0508, 0.9658, 0.7829], ["O", 0.0008, 0.0011, 0.6335], ["O", 0.1559, 0.228, 0.6981], ["Lu", 0.8641, 0.8813, 0.9347], ["Zr", 0.8431, 0.3198, 0.933], ["O", 0.1237, 0.2171, 0.8635], ["O", 0.982, 0.5069, 0.6306], ["O", 0.3111, 0.136, 0.907], ["Zr", 0.7253, 0.7942, 0.8672], ["Zr", 0.8787, 0.3561, 0.8384], ["O", 0.5914, 0.7906, 0.8389], ["Lu", 0.3184, 0.329, 0.6562], ["O", 0.4761, 0.5164, 0.6335], ["Zr", 0.3961, 0.7083, 0.8231], ["O", 0.8521, 0.6873, 0.9588], ["Lu", 0.5201, 0.2035, 0.8868], ["Lu", 0.022, 0.6748, 0.6596], ["O", 0.5113, 0.1611, 0.7361], ["Lu", 0.0679, 0.4028, 0.7807], ["Zr", 0.6712, 0.5129, 0.9377], ["O", 0.7925, 0.4843, 0.6934], ["O", 0.3234, 0.1689, 0.9619], ["Zr", 0.9184, 0.1234, 0.881], ["O", 0.5241, 0.5043, 0.9609], ["O", 0.0751, 0.5451, 0.6838], ["O", 0.9023, 0.2577, 0.7516], ["O", 0.6924, 0.3549, 0.855], ["O", 0.3598, 0.505, 0.6843], ["O", 0.6771, 0.7084, 0.6846], ["Zr", 0.7639, 0.6356, 0.7112], ["O", 0.0332, 0.0256, 0.9614], ["O", 0.2956, 0.6667, 0.8593], ["Zr", 0.2024, 0.2632, 0.8215], ["O", 0.668, 0.0372, 0.7376], ["O", 0.4086, 0.2426, 0.6862], ["O", 0.7691, 0.6956, 0.9046], ["O", 0.0247, 0.0145, 0.7402], ["O", 0.3438, 0.1772, 0.6317], ["O", 0.8304, 0.1871, 0.6331], ["Zr", 0.2118, 0.5055, 0.9404], ["Zr", 0.7004, 0.1967, 0.7631], ["O", 0.5888, 0.1427, 0.6814], ["O", 0.946, 0.7842, 0.6875], ["O", 0.7482, 0.9429, 0.9008], ["O", 0.8566, 0.6948, 0.6339], ["O", 0.174, 0.6166, 0.9103], ["O", 0.8562, 0.3731, 0.7973], ["O", 0.6931, 0.8632, 0.9589], ["O", 0.4136, 0.1981, 0.8495], ["O", 0.3603, 0.4638, 0.8401], ["O", 0.2986, 0.9612, 0.6989], ["Lu", 0.0333, 0.6757, 0.9362], ["O", 0.6786, 0.8513, 0.6353], ["Zr", 0.2604, 0.7999, 0.8833], ["Zr", 0.6957, 0.0554, 0.6632], ["Zr", 0.8596, 0.8584, 0.6587], ["O", 0.2646, 0.9277, 0.8537], ["O", 0.6595, 0.4861, 0.7947], ["O", 0.9608, 0.5433, 0.8593], ["Zr", 0.1952, 0.2006, 0.9348], ["Lu", 0.2249, 0.0879, 0.7203], ["O", 0.8563, 0.5038, 0.9165], ["Lu", 0.0089, 0.3658, 0.6564], ["O", 0.1596, 0.0564, 0.8235], ["O", 0.5943, 0.4112, 0.9007], ["O", 0.8141, 0.1635, 0.8524]]}, "structure_after_r2scan": {"lattice_angstrom": [[9.567, 5.524, 0.0], [-9.567, 5.524, 0.0], [0.0, 0.0, 47.216]], "sites_fractional": [["Ga", 0.9982, 0.499, 0.5937], ["Ga", 0.1698, 0.8366, 0.5968], ["Ga", 0.0027, 0.0015, 0.596], ["Ga", 0.1634, 0.3328, 0.5937], ["Ga", 0.3324, 0.6666, 0.5865], ["Ga", 0.3325, 0.1663, 0.5933], ["Ga", 0.5006, 0.5047, 0.5957], ["Ga", 0.6717, 0.8368, 0.5963], ["Ga", 0.5028, 0.0021, 0.5954], ["Ga", 0.6672, 0.3351, 0.5873], ["Ga", 0.8372, 0.6717, 0.5962], ["Ga", 0.8345, 0.1679, 0.5954], ["N", 0.1657, 0.6685, 0.5805], ["N", 0.3361, 1.0, 0.5809], ["N", 0.1665, 0.1677, 0.5804], ["N", 0.3323, 0.4993, 0.5797], ["N", 0.5028, 0.8345, 0.5812], ["N", 0.5006, 0.3377, 0.5806], ["N", 0.6686, 0.6692, 0.5817], ["N", 0.8346, 0.0022, 0.5813], ["N", 0.668, 0.1679, 0.5802], ["N", 0.8333, 0.5037, 0.5803], ["N", 0.0048, 0.8355, 0.5811], ["N", 0.9977, 0.3333, 0.58], ["Ga", 0.1648, 0.6677, 0.5388], ["Ga", 0.3331, 0.9992, 0.5399], ["Ga", 0.1654, 0.1658, 0.5395], ["Ga", 0.333, 0.4979, 0.5385], ["Ga", 0.5029, 0.8355, 0.539], ["Ga", 0.4984, 0.334, 0.5388], ["Ga", 0.6675, 0.6674, 0.5403], ["Ga", 0.8342, 0.0003, 0.5401], ["Ga", 0.6673, 0.1653, 0.5388], ["Ga", 0.8347, 0.5027, 0.5388], ["Ga", 0.001, 0.8342, 0.5402], ["Ga", 0.9994, 0.3327, 0.5393], ["N", 0.0, 0.5, 0.5257], ["N", 0.1667, 0.8333, 0.5257], ["N", 0.0, 0.0, 0.5257], ["N", 0.1667, 0.3333, 0.5257], ["N", 0.3333, 0.6667, 0.5257], ["N", 0.3333, 0.1667, 0.5257], ["N", 0.5, 0.5, 0.5257], ["N", 0.6667, 0.8333, 0.5257], ["N", 0.5, 0.0, 0.5257], ["N", 0.6667, 0.3333, 0.5257], ["N", 0.8333, 0.6667, 0.5257], ["N", 0.8333, 0.1667, 0.5257], ["Ga", 0.0, 0.5, 0.4842], ["Ga", 0.1667, 0.8333, 0.4842], ["Ga", 0.0, 0.0, 0.4842], ["Ga", 0.1667, 0.3333, 0.4842], ["Ga", 0.3333, 0.6667, 0.4842], ["Ga", 0.3333, 0.1667, 0.4842], ["Ga", 0.5, 0.5, 0.4842], ["Ga", 0.6667, 0.8333, 0.4842], ["Ga", 0.5, 0.0, 0.4842], ["Ga", 0.6667, 0.3333, 0.4842], ["Ga", 0.8333, 0.6667, 0.4842], ["Ga", 0.8333, 0.1667, 0.4842], ["N", 0.1667, 0.6667, 0.4707], ["N", 0.3333, 1.0, 0.4707], ["N", 0.1667, 0.1667, 0.4707], ["N", 0.3333, 0.5, 0.4707], ["N", 0.5, 0.8333, 0.4707], ["N", 0.5, 0.3333, 0.4707], ["N", 0.6667, 0.6667, 0.4707], ["N", 0.8333, 1.0, 0.4707], ["N", 0.6667, 0.1667, 0.4707], ["N", 0.8333, 0.5, 0.4707], ["N", 0.0, 0.8333, 0.4707], ["N", 1.0, 0.3333, 0.4707], ["Ga", 0.1667, 0.6667, 0.4292], ["Ga", 0.3333, 1.0, 0.4292], ["Ga", 0.1667, 0.1667, 0.4292], ["Ga", 0.3333, 0.5, 0.4292], ["Ga", 0.5, 0.8333, 0.4292], ["Ga", 0.5, 0.3333, 0.4292], ["Ga", 0.6667, 0.6667, 0.4292], ["Ga", 0.8333, 1.0, 0.4292], ["Ga", 0.6667, 0.1667, 0.4292], ["Ga", 0.8333, 0.5, 0.4292], ["Ga", 0.0, 0.8333, 0.4292], ["Ga", 1.0, 0.3333, 0.4292], ["N", 0.0, 0.5, 0.4157], ["N", 0.1667, 0.8333, 0.4157], ["N", 0.0, 0.0, 0.4157], ["N", 0.1667, 0.3333, 0.4157], ["N", 0.3333, 0.6667, 0.4157], ["N", 0.3333, 0.1667, 0.4157], ["N", 0.5, 0.5, 0.4157], ["N", 0.6667, 0.8333, 0.4157], ["N", 0.5, 0.0, 0.4157], ["N", 0.6667, 0.3333, 0.4157], ["N", 0.8333, 0.6667, 0.4157], ["N", 0.8333, 0.1667, 0.4157], ["Ga", 0.0, 0.5, 0.3742], ["Ga", 0.1667, 0.8333, 0.3742], ["Ga", 0.0, 0.0, 0.3742], ["Ga", 0.1667, 0.3333, 0.3742], ["Ga", 0.3333, 0.6667, 0.3742], ["Ga", 0.3333, 0.1667, 0.3742], ["Ga", 0.5, 0.5, 0.3742], ["Ga", 0.6667, 0.8333, 0.3742], ["Ga", 0.5, 0.0, 0.3742], ["Ga", 0.6667, 0.3333, 0.3742], ["Ga", 0.8333, 0.6667, 0.3742], ["Ga", 0.8333, 0.1667, 0.3742], ["N", 0.1667, 0.6667, 0.3607], ["N", 0.3333, 1.0, 0.3607], ["N", 0.1667, 0.1667, 0.3607], ["N", 0.3333, 0.5, 0.3607], ["N", 0.5, 0.8333, 0.3607], ["N", 0.5, 0.3333, 0.3607], ["N", 0.6667, 0.6667, 0.3607], ["N", 0.8333, 1.0, 0.3607], ["N", 0.6667, 0.1667, 0.3607], ["N", 0.8333, 0.5, 0.3607], ["N", 0.0, 0.8333, 0.3607], ["N", 1.0, 0.3333, 0.3607], ["H", 0.3333, 1.0, 0.3391], ["H", 0.1667, 0.1667, 0.3391], ["H", 0.3333, 0.5, 0.3391], ["H", 0.5, 0.8333, 0.3391], ["H", 0.6667, 0.6667, 0.3391], ["H", 0.6667, 0.1667, 0.3391], ["H", 0.8333, 0.5, 0.3391], ["H", 0.0, 0.8333, 0.3391], ["H", 1.0, 0.3333, 0.3391], ["Ga", 0.0009, 0.4951, 0.0002], ["Ga", 0.1643, 0.8293, 0.0025], ["Ga", 0.0034, 0.002, 1.0], ["Ga", 0.1639, 0.3284, 0.0026], ["Ga", 0.3366, 0.6669, 0.0003], ["Ga", 0.3311, 0.1664, 0.0007], ["Ga", 0.4985, 0.4986, 0.9997], ["Ga", 0.6673, 0.8341, 0.9983], ["Ga", 0.4968, 0.9997, 0.0012], ["Ga", 0.667, 0.3325, 0.9993], ["Ga", 0.8343, 0.6685, 0.9993], ["Ga", 0.8283, 0.161, 0.9987], ["N", 0.1667, 0.6617, 0.014], ["N", 0.3303, 0.9991, 0.0145], ["N", 0.1667, 0.1653, 0.0151], ["N", 0.3328, 0.4978, 0.014], ["N", 0.5018, 0.8337, 0.0134], ["N", 0.5006, 0.3321, 0.0132], ["N", 0.6669, 0.6672, 0.0127], ["N", 0.8339, 0.9995, 0.0131], ["N", 0.6657, 0.1667, 0.0135], ["N", 0.8359, 0.5014, 0.0127], ["N", 0.998, 0.8326, 0.0139], ["N", 0.9946, 0.3275, 0.0137], ["Ga", 0.1668, 0.6655, 0.0551], ["Ga", 0.3332, 0.0004, 0.0554], ["Ga", 0.1666, 0.166, 0.0557], ["Ga", 0.3338, 0.5, 0.0551], ["Ga", 0.5008, 0.8334, 0.0547], ["Ga", 0.5003, 0.3332, 0.0546], ["Ga", 0.6669, 0.6673, 0.0543], ["Ga", 0.8333, 0.0001, 0.0544], ["Ga", 0.667, 0.1671, 0.0547], ["Ga", 0.8338, 0.5006, 0.0544], ["Ga", 0.9991, 0.8333, 0.055], ["Ga", 0.9985, 0.3321, 0.055], ["N", 0.0, 0.5, 0.0686], ["N", 0.1667, 0.8333, 0.0686], ["N", 0.0, 0.0, 0.0686], ["N", 0.1667, 0.3333, 0.0686], ["N", 0.3333, 0.6667, 0.0686], ["N", 0.3333, 0.1667, 0.0686], ["N", 0.5, 0.5, 0.0686], ["N", 0.6667, 0.8333, 0.0686], ["N", 0.5, 0.0, 0.0686], ["N", 0.6667, 0.3333, 0.0686], ["N", 0.8333, 0.6667, 0.0686], ["N", 0.8333, 0.1667, 0.0686], ["Ga", 0.0, 0.5, 0.11], ["Ga", 0.1667, 0.8333, 0.11], ["Ga", 0.0, 0.0, 0.11], ["Ga", 0.1667, 0.3333, 0.11], ["Ga", 0.3333, 0.6667, 0.11], ["Ga", 0.3333, 0.1667, 0.11], ["Ga", 0.5, 0.5, 0.11], ["Ga", 0.6667, 0.8333, 0.11], ["Ga", 0.5, 0.0, 0.11], ["Ga", 0.6667, 0.3333, 0.11], ["Ga", 0.8333, 0.6667, 0.11], ["Ga", 0.8333, 0.1667, 0.11], ["N", 0.1667, 0.6667, 0.1236], ["N", 0.3333, 1.0, 0.1236], ["N", 0.1667, 0.1667, 0.1236], ["N", 0.3333, 0.5, 0.1236], ["N", 0.5, 0.8333, 0.1236], ["N", 0.5, 0.3333, 0.1236], ["N", 0.6667, 0.6667, 0.1236], ["N", 0.8333, 1.0, 0.1236], ["N", 0.6667, 0.1667, 0.1236], ["N", 0.8333, 0.5, 0.1236], ["N", 0.0, 0.8333, 0.1236], ["N", 1.0, 0.3333, 0.1236], ["Ga", 0.1667, 0.6667, 0.165], ["Ga", 0.3333, 1.0, 0.165], ["Ga", 0.1667, 0.1667, 0.165], ["Ga", 0.3333, 0.5, 0.165], ["Ga", 0.5, 0.8333, 0.165], ["Ga", 0.5, 0.3333, 0.165], ["Ga", 0.6667, 0.6667, 0.165], ["Ga", 0.8333, 1.0, 0.165], ["Ga", 0.6667, 0.1667, 0.165], ["Ga", 0.8333, 0.5, 0.165], ["Ga", 0.0, 0.8333, 0.165], ["Ga", 1.0, 0.3333, 0.165], ["N", 0.0, 0.5, 0.1786], ["N", 0.1667, 0.8333, 0.1786], ["N", 0.0, 0.0, 0.1786], ["N", 0.1667, 0.3333, 0.1786], ["N", 0.3333, 0.6667, 0.1786], ["N", 0.3333, 0.1667, 0.1786], ["N", 0.5, 0.5, 0.1786], ["N", 0.6667, 0.8333, 0.1786], ["N", 0.5, 0.0, 0.1786], ["N", 0.6667, 0.3333, 0.1786], ["N", 0.8333, 0.6667, 0.1786], ["N", 0.8333, 0.1667, 0.1786], ["Ga", 0.0, 0.5, 0.22], ["Ga", 0.1667, 0.8333, 0.22], ["Ga", 0.0, 0.0, 0.22], ["Ga", 0.1667, 0.3333, 0.22], ["Ga", 0.3333, 0.6667, 0.22], ["Ga", 0.3333, 0.1667, 0.22], ["Ga", 0.5, 0.5, 0.22], ["Ga", 0.6667, 0.8333, 0.22], ["Ga", 0.5, 0.0, 0.22], ["Ga", 0.6667, 0.3333, 0.22], ["Ga", 0.8333, 0.6667, 0.22], ["Ga", 0.8333, 0.1667, 0.22], ["N", 0.1667, 0.6667, 0.2336], ["N", 0.3333, 1.0, 0.2336], ["N", 0.1667, 0.1667, 0.2336], ["N", 0.3333, 0.5, 0.2336], ["N", 0.5, 0.8333, 0.2336], ["N", 0.5, 0.3333, 0.2336], ["N", 0.6667, 0.6667, 0.2336], ["N", 0.8333, 1.0, 0.2336], ["N", 0.6667, 0.1667, 0.2336], ["N", 0.8333, 0.5, 0.2336], ["N", 0.0, 0.8333, 0.2336], ["N", 1.0, 0.3333, 0.2336], ["H", 0.3333, 1.0, 0.2552], ["H", 0.1667, 0.1667, 0.2552], ["H", 0.3333, 0.5, 0.2552], ["H", 0.5, 0.8333, 0.2552], ["H", 0.6667, 0.6667, 0.2552], ["H", 0.6667, 0.1667, 0.2552], ["H", 0.8333, 0.5, 0.2552], ["H", 0.0, 0.8333, 0.2552], ["H", 1.0, 0.3333, 0.2552], ["O", 0.0122, 0.4784, 0.9597], ["Lu", 0.3039, 0.9791, 0.9402], ["O", 0.1919, 0.8337, 0.6354], ["O", 0.3457, 0.2615, 0.8013], ["O", 0.5125, 0.1462, 0.7946], ["O", 0.9901, 0.5346, 0.7595], ["O", 0.2904, 0.2553, 0.7439], ["O", 0.661, 0.1656, 0.9112], ["O", 0.9577, 0.2863, 0.9022], ["O", 0.1526, 0.3151, 0.9636], ["O", 0.979, 0.7271, 0.7949], ["O", 0.3401, 0.6511, 0.9616], ["Zr", 0.7658, 0.5106, 0.8768], ["Lu", 0.6041, 0.9692, 0.9335], ["Zr", 0.3233, 0.0276, 0.8141], ["O", 0.8867, 0.9151, 0.8591], ["O", 0.1043, 0.8214, 0.9045], ["O", 0.6899, 0.3558, 0.9602], ["Lu", 0.498, 0.6773, 0.6629], ["Lu", 0.4808, 0.3094, 0.766], ["O", 0.2279, 0.5633, 0.7911], ["Lu", 0.3622, 0.0256, 0.6578], ["O", 0.7006, 0.3464, 0.7457], ["Zr", 0.5671, 0.2836, 0.7052], ["O", 0.4765, 0.9963, 0.9628], ["O", 0.041, 0.3512, 0.8307], ["Lu", 0.1669, 0.4215, 0.8718], ["Zr", 0.2665, 0.3862, 0.7193], ["Lu", 0.9397, 0.1243, 0.7191], ["O", 0.8188, 0.984, 0.6843], ["Zr", 0.8283, 0.5505, 0.779], ["O", 0.0434, 0.1736, 0.7885], ["Lu", 0.1299, 0.0058, 0.8713], ["O", 0.1029, 0.3812, 0.7358], ["O", 0.6791, 0.5912, 0.8508], ["O", 0.3056, 0.7607, 0.7394], ["O", 0.4085, 0.9215, 0.9058], ["O", 0.2439, 0.3799, 0.9122], ["O", 0.3379, 0.8364, 0.8086], ["Zr", 0.4369, 0.9162, 0.7176], ["O", 0.5417, 0.4461, 0.7234], ["O", 0.0125, 0.0419, 0.9092], ["O", 0.1558, 0.8127, 0.964], ["O", 0.5108, 0.859, 0.6833], ["Lu", 0.9176, 0.411, 0.7201], ["O", 0.5232, 0.0104, 0.6334], ["O", 0.2154, 0.9607, 0.7724], ["O", 0.8497, 0.2298, 0.6908], ["O", 0.8057, 0.667, 0.7498], ["O", 0.1548, 0.3358, 0.6319], ["Lu", 0.181, 0.7267, 0.7742], ["Lu", 0.5029, 0.3912, 0.8328], ["O", 0.7973, 0.1523, 0.9595], ["Lu", 0.0161, 0.9378, 0.7818], ["O", 0.9925, 0.9879, 0.6341], ["O", 0.1333, 0.237, 0.6923], ["Lu", 0.8463, 0.8633, 0.9345], ["Zr", 0.8262, 0.3036, 0.9321], ["O", 0.0978, 0.1909, 0.863], ["O", 0.9895, 0.5008, 0.6315], ["O", 0.2879, 0.1159, 0.907], ["Zr", 0.6968, 0.7682, 0.8674], ["Zr", 0.8434, 0.3226, 0.8386], ["O", 0.5563, 0.7588, 0.84], ["Lu", 0.3067, 0.3175, 0.6565], ["O", 0.4674, 0.5059, 0.6331], ["Zr", 0.3627, 0.6744, 0.8221], ["O", 0.8392, 0.6748, 0.9587], ["Lu", 0.4947, 0.1783, 0.8863], ["Lu", 0.0217, 0.6687, 0.6607], ["O", 0.4639, 0.131, 0.7369], ["Lu", 0.0259, 0.3642, 0.7803], ["Zr", 0.6545, 0.4965, 0.9376], ["O", 0.761, 0.4547, 0.6942], ["O", 0.3082, 0.1548, 0.9618], ["Zr", 0.8929, 0.0964, 0.8802], ["O", 0.5115, 0.495, 0.9611], ["O", 0.0495, 0.5247, 0.6861], ["O", 0.8568, 0.2168, 0.7509], ["O", 0.6596, 0.3263, 0.8549], ["O", 0.3518, 0.498, 0.6844], ["O", 0.6649, 0.6941, 0.6836], ["Zr", 0.7412, 0.6132, 0.7106], ["O", 0.0178, 0.0122, 0.9613], ["O", 0.26, 0.6404, 0.8579], ["Zr", 0.1687, 0.2349, 0.8209], ["O", 0.6005, 0.9876, 0.7448], ["O", 0.3788, 0.2129, 0.687], ["O", 0.7439, 0.6724, 0.9049], ["O", 0.0164, 0.9971, 0.7385], ["O", 0.3411, 0.1726, 0.6313], ["O", 0.8262, 0.1775, 0.6339], ["Zr", 0.2013, 0.4937, 0.9406], ["Zr", 0.6603, 0.1624, 0.7648], ["O", 0.5676, 0.12, 0.6843], ["O", 0.928, 0.7609, 0.6881], ["O", 0.725, 0.9199, 0.9011], ["O", 0.854, 0.684, 0.6344], ["O", 0.1577, 0.5992, 0.9105], ["O", 0.8187, 0.3386, 0.7976], ["O", 0.6812, 0.8538, 0.9593], ["O", 0.379, 0.1723, 0.8495], ["O", 0.327, 0.4394, 0.8395], ["O", 0.2721, 0.9277, 0.6974], ["Lu", 0.0164, 0.6586, 0.9359], ["O", 0.6737, 0.842, 0.6354], ["Zr", 0.2428, 0.7805, 0.8834], ["Zr", 0.6905, 0.05, 0.6654], ["Zr", 0.8502, 0.8464, 0.6598], ["O", 0.2449, 0.9059, 0.8536], ["O", 0.6286, 0.4649, 0.7949], ["O", 0.9282, 0.5097, 0.859], ["Zr", 0.1752, 0.1823, 0.9345], ["Lu", 0.2258, 0.052, 0.7265], ["O", 0.8386, 0.4879, 0.9162], ["Lu", 0.0041, 0.3509, 0.6581], ["O", 0.1298, 0.0268, 0.8224], ["O", 0.5725, 0.3855, 0.9017], ["O", 0.7792, 0.1303, 0.8529]]}, "definitions": "The barrier for holes is the channel's valence edge less the insulator's, and that for electrons is the insulator's conduction edge less the channel's. By our own rule, the glass's valence edge passes over one filled level for every 20 anions, which in oxides usually puts it 0.2 to 0.7 eV under the highest, and with nitrogen can put it further. Its conduction edge passes over up to as many empty levels that are spread over fewer than ten atoms.", "run_times": ["r²SCAN and HSE06 on the channel's crystal (4 atoms): 11 s on 16 vCPUs (Intel Xeon).", "melt, quench and vibrations of the glass with PET-MAD, 6 runs (99 atoms): 1,345 to 3,132 s each on 4 vCPUs (AMD EPYC, Intel Xeon).", "r²SCAN relaxation of the glass in the DFT code, 6 runs (99 atoms): 239 to 642 s each on 16 vCPUs (AMD EPYC, Intel Xeon).", "levels of the glass in the DFT code, once with HSE06 and twice with dielectric-dependent PBE0, 6 runs (99 atoms): 578 to 1,385 s each on 16 vCPUs (AMD EPYC, Intel Xeon).", "melt and quench of the insulator on the channel with PET-MAD, 10 runs (287 atoms): 1,192 to 1,655 s each on 16 vCPUs (AMD EPYC).", "r²SCAN relaxation of the stack in the DFT code, 10 runs (377 atoms): 521 to 1,500 s each on 16 vCPUs (Intel Xeon)."]}